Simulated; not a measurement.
{"material": "amorphous Nb₀.₅Zr₀.₅O₁.₃₇N₀.₅₉ on monolayer WSe₂", "family": "amorphous insulators on monolayer channels", "design": {"channel": "WSe2", "host": "Nb", "guest": "Zr", "share": 0.5, "nitrogen": 0.3}, "what": "one periodic stack of amorphous Nb₀.₅Zr₀.₅O₁.₃₇N₀.₅₉ and monolayer WSe₂, with two interfaces", "formula": "Nb20W12Zr20H8N24O58Se24", "method": "A stack is periodic, with one perfect trigonal prismatic sheet of 12 formula units between the two faces of a film of the insulator. The film was melted and quenched alone by the learned potential PET-MAD, with every mass set to 25 u, and four hydrogens on each face, which extra anions balance (two H₂O in an oxide). Restraints kept it within 21 Å, the anions apart, and each hydrogen on an anion near its face. That potential, with D3's dispersion, laid the sheet on the film and set the stack's height. Then r²SCAN+rVV10 relaxed its atoms for up to about eight steps at Γ, and r²SCAN at one other k-point lined up the sheet and the film's middle by the potentials at their atoms. The insulator's edges are medians over 6 cells of the glass alone, which PET-MAD quenched and r²SCAN relaxed. They are from PBE0 with 1/ε∞ of exact exchange, in one snapshot of PET-MAD's zero-point and 300 K vibrations. The sheet is cut from the 2H crystal, as r²SCAN+rVV10 relaxes that. Its edges are the free sheet's in HSE06, each moved as spin–orbit coupling moves r²SCAN's. The code is our DFT code, but for the crystal, the spin–orbit shifts and the glass's ε∞, which are VASP's.", "check_against_measurements": {"summary": "This method failed its check, against 20 barriers for holes by photoemission on MoS₂ and WS₂ of one or more layers. A change of insulator was 1.31 eV off (root mean square), where 0.5 was allowed and predicting no change gives 1.28. The values were 1.0 eV off, and the worst, one each of TiO₂ and ZnO, 2.5 eV. Three changes of channel on silica were 0.95 eV off, against 0.57. Six conduction edges by internal photoemission were from 0.4 eV too low to 1.4 eV too high. These figures are from before hydrogen was tethered to the anions in the melt. The channel's gap, which the barrier for electrons subtracts, is unchecked, as are the density, the permittivity and the bonds.", "properties": {}}, "caveats": ["The barriers rest on the dipoles of the film's faces, which the potential and the assumed amount of hydrogen set, and the standard errors leave that out. The potential feels no long-range field, and nothing keeps a film unpolarised. So a stack's barriers are for the film's middle, between faces whose own can differ by 2 eV. An insulator that is grown on a sheet may meet it quite differently, and its screening of the sheet's gap isn't included.", "A stack has a gap if r²SCAN gives it over 0.3 eV at its one k-point. The others are averaged in, and the mean is unsound if they are the majority.", "By our own rule, a cell is partly crystallised if its cations' strongest Bragg peak is over half a perfect crystal's. Glassy ones have 0.15 to 0.4 of it, and some lie between.", "The hybrid's gaps of these glasses can miss those of real films by about 2 eV either way. Silica's is 9.9 eV against a measured 8.9 (Afanas'ev and Stesmans, 2000).", "The quick quench leaves defects in some films, such as molecules of water, or silicon with under four anions."], "this_stack": {"electron_barrier_ev": -0.436, "hole_barrier_ev": 2.072, "r2scan_gap_at_one_k_point_ev": 1.33}, "mean_of_all_stacks": {"electron_barrier_ev": -0.256, "hole_barrier_ev": 1.893, "percent_with_a_gap": 100.0}, "partly_crystallised": false, "strongest_bragg_peak_of_the_cations": 0.282, "closest_pair_across_without_hydrogen": {"atoms": "Se–N", "angstrom": 3.07}, "hydrogens_on_no_anion": 0, "oxygens_with_two_or_more_hydrogens": 1, "quench_ps": 14.4, "structure_from_learned_potential": {"lattice_angstrom": [[11.424, 0.0, 0.0], [-5.712, 9.894, 0.0], [0.0, 0.0, 24.181]], "sites_fractional": [["W", 0.1492, 0.693, 0.069], ["Se", 0.8154, 0.3596, 0.9996], ["Se", 0.8146, 0.361, 0.1359], ["W", 0.3141, 0.0248, 0.0685], ["Se", 0.983, 0.6943, 0.0004], ["Se", 0.9811, 0.6917, 0.1377], ["W", 0.1498, 0.1937, 0.0695], ["Se", 0.8149, 0.8616, 0.002], ["Se", 0.8138, 0.8585, 0.1385], ["W", 0.3155, 0.5261, 0.0691], ["Se", 0.9817, 0.192, 0.0008], ["Se", 0.9835, 0.194, 0.1378], ["W", 0.4816, 0.8594, 0.0695], ["Se", 0.1495, 0.5265, 1.0], ["Se", 0.1486, 0.526, 0.1379], ["W", 0.4808, 0.3595, 0.068], ["Se", 0.1478, 0.0262, 0.0011], ["Se", 0.1486, 0.0258, 0.1383], ["W", 0.6476, 0.6924, 0.0694], ["Se", 0.3143, 0.3596, 0.9997], ["Se", 0.3164, 0.3604, 0.138], ["W", 0.8153, 0.027, 0.0704], ["Se", 0.4823, 0.6935, 0.0003], ["Se", 0.4816, 0.6927, 0.1382], ["W", 0.6474, 0.1933, 0.0683], ["Se", 0.3162, 0.8587, 0.0], ["Se", 0.3147, 0.8594, 0.138], ["W", 0.8148, 0.5269, 0.0681], ["Se", 0.4808, 0.1918, 0.9992], ["Se", 0.4788, 0.1922, 0.1357], ["W", 0.9815, 0.8597, 0.0699], ["Se", 0.6482, 0.527, 0.9997], ["Se", 0.6478, 0.525, 0.1372], ["W", 0.9827, 0.3603, 0.0686], ["Se", 0.6498, 0.026, 0.0011], ["Se", 0.6478, 0.0288, 0.1381], ["Nb", 0.4261, 0.5481, 0.6786], ["O", 0.2232, 0.7075, 0.6152], ["N", 0.4056, 0.4753, 0.7524], ["Zr", 0.8432, 0.686, 0.5136], ["Zr", 0.6064, 0.2331, 0.7421], ["O", 0.0432, 0.5244, 0.284], ["Zr", 0.2617, 0.7476, 0.7053], ["Nb", 0.2301, 0.0355, 0.6662], ["N", 0.278, 0.1782, 0.282], ["O", 0.2582, 0.3022, 0.4112], ["Zr", 0.182, 0.9143, 0.5254], ["O", 0.0275, 0.7065, 0.544], ["Zr", 0.2135, 0.3083, 0.7627], ["O", 0.9203, 0.9879, 0.2619], ["N", 0.1108, 0.8934, 0.3223], ["O", 0.6311, 0.6462, 0.5013], ["Zr", 0.9472, 0.018, 0.4557], ["O", 0.4062, 0.6933, 0.6912], ["N", 0.4959, 0.3645, 0.4993], ["O", 0.8033, 0.5197, 0.4584], ["O", 0.2473, 0.5921, 0.5328], ["O", 0.8714, 0.2721, 0.2474], ["O", 0.288, 0.943, 0.8525], ["O", 0.0125, 0.2123, 0.4747], ["O", 0.9919, 0.9138, 0.5217], ["O", 0.8298, 0.0341, 0.8627], ["O", 0.0292, 0.9342, 0.6449], ["O", 0.2053, 0.1452, 0.7208], ["O", 0.7524, 0.5004, 0.5571], ["O", 0.0933, 0.4504, 0.3939], ["N", 0.8305, 0.3443, 0.3749], ["O", 0.2499, 0.2134, 0.8219], ["O", 0.0374, 0.5187, 0.485], ["O", 0.5781, 0.2301, 0.4368], ["O", 0.7994, 0.7352, 0.5893], ["Nb", 0.1477, 0.3027, 0.6063], ["Zr", 0.4548, 0.1832, 0.3092], ["O", 0.446, 0.1656, 0.6753], ["O", 0.7007, 0.3663, 0.6707], ["Zr", 0.2106, 0.0323, 0.7988], ["N", 0.563, 0.0789, 0.3401], ["O", 0.1014, 0.5941, 0.7341], ["O", 0.1162, 0.8635, 0.4398], ["O", 0.5295, 0.9264, 0.8828], ["Zr", 0.7902, 0.091, 0.6787], ["N", 0.999, 0.654, 0.3699], ["N", 0.975, 0.9871, 0.3731], ["Zr", 0.8748, 0.8951, 0.8386], ["Nb", 0.2182, 0.8753, 0.3767], ["N", 0.755, 0.9795, 0.4298], ["O", 0.6046, 0.0701, 0.6922], ["Zr", 0.7057, 0.1503, 0.4043], ["O", 0.7373, 0.1533, 0.6025], ["O", 0.397, 0.8436, 0.7712], ["O", 0.6442, 0.9273, 0.2656], ["O", 0.2238, 0.1848, 0.6047], ["N", 0.4728, 0.3394, 0.3533], ["Nb", 0.8668, 0.1996, 0.5427], ["Nb", 0.6675, 0.3446, 0.5011], ["O", 0.4628, 0.6529, 0.5875], ["Nb", 0.6745, 0.1044, 0.2786], ["O", 0.6674, 0.4166, 0.7758], ["Zr", 0.9766, 0.3195, 0.3261], ["Nb", 0.0795, 0.5726, 0.5683], ["Nb", 0.4519, 0.976, 0.8232], ["N", 0.8662, 0.6383, 0.6939], ["O", 0.8329, 0.0091, 0.5372], ["O", 0.832, 0.2806, 0.7328], ["Zr", 0.3991, 0.2464, 0.4294], ["O", 0.2776, 0.1152, 0.4966], ["Zr", 0.8561, 0.8038, 0.713], ["O", 0.8172, 0.7379, 0.8897], ["O", 0.2997, 0.7651, 0.3625], ["N", 0.8125, 0.1216, 0.336], ["O", 0.4265, 0.1184, 0.7825], ["Nb", 0.5238, 0.0937, 0.6223], ["O", 0.6229, 0.6148, 0.6892], ["Zr", 0.1578, 0.4225, 0.4728], ["Nb", 0.3946, 0.7738, 0.5506], ["O", 0.9649, 0.4943, 0.6287], ["Nb", 0.9329, 0.7854, 0.3685], ["Nb", 0.6427, 0.7934, 0.4453], ["O", 0.9693, 0.1511, 0.6257], ["N", 0.7766, 0.2478, 0.4924], ["N", 0.7731, 0.9046, 0.658], ["O", 0.3501, 0.5636, 0.4404], ["O", 0.7365, 0.7511, 0.783], ["N", 0.5949, 0.212, 0.2468], ["N", 0.0389, 0.3666, 0.5602], ["O", 0.6498, 0.1339, 0.8079], ["Nb", 0.3889, 0.2276, 0.5608], ["Nb", 0.3018, 0.3409, 0.3318], ["O", 0.0547, 0.3055, 0.798], ["Zr", 0.8566, 0.1768, 0.8058], ["O", 0.3408, 0.0623, 0.3839], ["N", 0.3202, 0.0258, 0.5925], ["O", 0.5238, 0.8162, 0.4945], ["Nb", 0.0809, 0.0624, 0.3009], ["Nb", 0.4699, 0.5176, 0.5436], ["O", 0.7967, 0.7434, 0.3208], ["O", 0.8516, 0.0504, 0.751], ["O", 0.8267, 0.7829, 0.4397], ["Nb", 0.9429, 0.5019, 0.415], ["O", 0.0701, 0.9753, 0.8691], ["O", 0.3082, 0.8478, 0.5075], ["Zr", 0.7655, 0.9174, 0.3252], ["N", 0.5733, 0.7556, 0.3727], ["N", 0.3413, 0.5227, 0.3151], ["N", 0.0989, 0.2381, 0.3203], ["O", 0.9996, 0.9121, 0.7719], ["O", 0.5567, 0.5391, 0.8636], ["Nb", 0.8877, 0.932, 0.5994], ["O", 0.4823, 0.9147, 0.6022], ["N", 0.2248, 0.404, 0.6678], ["N", 0.563, 0.2264, 0.5645], ["Zr", 0.7053, 0.527, 0.6371], ["Zr", 0.9099, 0.4866, 0.7068], ["O", 0.2757, 0.3802, 0.5352], ["Nb", 0.3746, 0.6456, 0.3706], ["Zr", 0.5971, 0.5439, 0.7852], ["N", 0.2237, 0.9085, 0.7135], ["N", 0.4863, 0.4325, 0.6066], ["H", 0.6423, 0.293, 0.2213], ["H", 0.9124, 0.239, 0.2211], ["H", 0.0322, 0.5866, 0.3097], ["H", 0.9876, 0.5117, 0.252], ["H", 0.1073, 0.0136, 0.9049], ["H", 0.8821, 0.7315, 0.9131], ["H", 0.6257, 0.9584, 0.8846], ["H", 0.6333, 0.5925, 0.8876]]}, "structure_after_r2scan": {"lattice_angstrom": [[11.424, 0.0, 0.0], [-5.712, 9.894, 0.0], [0.0, 0.0, 24.181]], "sites_fractional": [["W", 0.144, 0.7293, 0.0686], ["Se", 0.8079, 0.3953, 0.9984], ["Se", 0.8088, 0.397, 0.1362], ["W", 0.309, 0.0607, 0.068], ["Se", 0.9775, 0.7289, 0.0001], ["Se", 0.9747, 0.7283, 0.1371], ["W", 0.1443, 0.2302, 0.0673], ["Se", 0.808, 0.8949, 0.9982], ["Se", 0.8071, 0.8945, 0.1371], ["W", 0.3086, 0.5613, 0.0678], ["Se", 0.9757, 0.2286, 0.9983], ["Se", 0.9766, 0.2279, 0.135], ["W", 0.475, 0.8942, 0.0683], ["Se", 0.1425, 0.563, 0.9987], ["Se", 0.1419, 0.5609, 0.1371], ["W", 0.4741, 0.3951, 0.0671], ["Se", 0.1428, 0.0619, 0.9997], ["Se", 0.1418, 0.0622, 0.1368], ["W", 0.6419, 0.7285, 0.0676], ["Se", 0.309, 0.3961, 0.9977], ["Se", 0.3092, 0.3952, 0.1371], ["W", 0.8082, 0.0604, 0.0672], ["Se", 0.475, 0.7285, 0.9986], ["Se", 0.4753, 0.7274, 0.1372], ["W", 0.6414, 0.2289, 0.0679], ["Se", 0.3097, 0.8947, 0.9989], ["Se", 0.3099, 0.8958, 0.138], ["W", 0.8076, 0.5619, 0.0676], ["Se", 0.4745, 0.2278, 0.9982], ["Se", 0.4733, 0.2293, 0.136], ["W", 0.9739, 0.8952, 0.0681], ["Se", 0.6408, 0.5614, 0.9985], ["Se", 0.6409, 0.5613, 0.1367], ["W", 0.9752, 0.3959, 0.0673], ["Se", 0.641, 0.0617, 0.9991], ["Se", 0.6428, 0.0618, 0.1366], ["Nb", 0.4308, 0.535, 0.6777], ["O", 0.2191, 0.6942, 0.6181], ["N", 0.4295, 0.4534, 0.7474], ["Zr", 0.8437, 0.6752, 0.513], ["Zr", 0.6106, 0.2168, 0.7408], ["O", 0.0508, 0.5213, 0.2855], ["Zr", 0.2575, 0.7313, 0.7071], ["Nb", 0.2312, 0.0232, 0.668], ["N", 0.2731, 0.1652, 0.2811], ["O", 0.2557, 0.2868, 0.4119], ["Zr", 0.1832, 0.9046, 0.5247], ["O", 0.0284, 0.6972, 0.543], ["Zr", 0.2298, 0.2985, 0.7648], ["O", 0.9163, 0.9731, 0.2618], ["N", 0.1087, 0.8837, 0.3221], ["O", 0.6331, 0.6397, 0.5024], ["Zr", 0.9509, 0.0112, 0.4559], ["O", 0.3973, 0.6699, 0.6946], ["N", 0.4937, 0.3543, 0.4994], ["O", 0.8024, 0.511, 0.4568], ["O", 0.2411, 0.5809, 0.5358], ["O", 0.8687, 0.2723, 0.2495], ["O", 0.2967, 0.9322, 0.8531], ["O", 0.0138, 0.206, 0.477], ["O", 0.9935, 0.9053, 0.5227], ["O", 0.8401, 0.0294, 0.8623], ["O", 0.0281, 0.9234, 0.6477], ["O", 0.2103, 0.1348, 0.7226], ["O", 0.7524, 0.4891, 0.5553], ["O", 0.096, 0.446, 0.3951], ["N", 0.8335, 0.3386, 0.3748], ["O", 0.2592, 0.2017, 0.8245], ["O", 0.0319, 0.5048, 0.4874], ["O", 0.5796, 0.2239, 0.4359], ["O", 0.8085, 0.7239, 0.5907], ["Nb", 0.1497, 0.294, 0.608], ["Zr", 0.449, 0.1704, 0.3078], ["O", 0.4466, 0.1542, 0.6748], ["O", 0.6961, 0.3555, 0.6704], ["Zr", 0.2169, 0.0195, 0.8006], ["N", 0.5647, 0.0726, 0.3405], ["O", 0.0929, 0.5851, 0.7377], ["O", 0.1172, 0.8592, 0.4403], ["O", 0.542, 0.9148, 0.8805], ["Zr", 0.7935, 0.0835, 0.6778], ["N", 0.0065, 0.6521, 0.3721], ["N", 0.9759, 0.9764, 0.3736], ["Zr", 0.8804, 0.8855, 0.8407], ["Nb", 0.2143, 0.8609, 0.3761], ["N", 0.7571, 0.9703, 0.4304], ["O", 0.6053, 0.0594, 0.6909], ["Zr", 0.7067, 0.1414, 0.4036], ["O", 0.7362, 0.1396, 0.6013], ["O", 0.3989, 0.8318, 0.7707], ["O", 0.6469, 0.925, 0.2654], ["O", 0.228, 0.177, 0.6061], ["N", 0.4695, 0.3264, 0.3527], ["Nb", 0.868, 0.1903, 0.5429], ["Nb", 0.6677, 0.334, 0.4995], ["O", 0.4606, 0.6402, 0.5881], ["Nb", 0.6769, 0.1012, 0.279], ["O", 0.7115, 0.4074, 0.775], ["Zr", 0.9801, 0.3135, 0.3256], ["Nb", 0.0715, 0.5609, 0.5726], ["Nb", 0.4593, 0.9632, 0.8231], ["N", 0.8435, 0.6231, 0.7053], ["O", 0.8364, 0.0001, 0.5369], ["O", 0.8371, 0.2647, 0.7293], ["Zr", 0.3958, 0.2321, 0.429], ["O", 0.279, 0.1061, 0.4982], ["Zr", 0.8642, 0.8084, 0.7131], ["O", 0.8178, 0.7272, 0.8908], ["O", 0.2983, 0.7531, 0.3622], ["N", 0.8157, 0.1159, 0.3368], ["O", 0.434, 0.1071, 0.783], ["Nb", 0.5207, 0.0801, 0.6214], ["O", 0.6266, 0.6146, 0.684], ["Zr", 0.1563, 0.4164, 0.475], ["Nb", 0.392, 0.7606, 0.552], ["O", 0.9524, 0.5044, 0.6326], ["Nb", 0.9302, 0.7751, 0.3698], ["Nb", 0.6421, 0.7856, 0.4462], ["O", 0.9719, 0.1391, 0.6258], ["N", 0.7771, 0.239, 0.4923], ["N", 0.7707, 0.8948, 0.6546], ["O", 0.35, 0.5529, 0.4433], ["O", 0.7432, 0.7479, 0.783], ["N", 0.5906, 0.2016, 0.2462], ["N", 0.0327, 0.3583, 0.5658], ["O", 0.6573, 0.119, 0.8054], ["Nb", 0.3916, 0.2194, 0.5618], ["Nb", 0.298, 0.3273, 0.3322], ["O", 0.0645, 0.2929, 0.7957], ["Zr", 0.8661, 0.1664, 0.8043], ["O", 0.3398, 0.05, 0.3833], ["N", 0.3176, 0.0123, 0.5938], ["O", 0.5234, 0.8061, 0.4968], ["Nb", 0.0775, 0.05, 0.3008], ["Nb", 0.4698, 0.5077, 0.5427], ["O", 0.7927, 0.7325, 0.3231], ["O", 0.8546, 0.0362, 0.7491], ["O", 0.8269, 0.7755, 0.4404], ["Nb", 0.9462, 0.4942, 0.4157], ["O", 0.076, 0.9605, 0.8707], ["O", 0.3095, 0.8369, 0.5077], ["Zr", 0.7631, 0.9083, 0.3246], ["N", 0.5685, 0.745, 0.3739], ["N", 0.335, 0.5085, 0.317], ["N", 0.0966, 0.2255, 0.3215], ["O", 0.0053, 0.9051, 0.7737], ["O", 0.5824, 0.5191, 0.8519], ["Nb", 0.8904, 0.9225, 0.5985], ["O", 0.4772, 0.8986, 0.605], ["N", 0.2262, 0.3908, 0.6704], ["N", 0.5614, 0.2126, 0.563], ["Zr", 0.7119, 0.5207, 0.636], ["Zr", 0.8977, 0.4759, 0.7159], ["O", 0.2724, 0.3715, 0.5371], ["Nb", 0.3709, 0.6328, 0.3723], ["Zr", 0.6332, 0.5382, 0.7745], ["N", 0.2229, 0.8963, 0.7156], ["N", 0.4895, 0.4231, 0.6057], ["H", 0.6448, 0.2875, 0.224], ["H", 0.9045, 0.2508, 0.2169], ["H", 0.0421, 0.5843, 0.3116], ["H", 0.9932, 0.51, 0.2542], ["H", 0.1117, 0.0012, 0.9064], ["H", 0.8801, 0.7178, 0.9148], ["H", 0.639, 0.9548, 0.8857], ["H", 0.6483, 0.5765, 0.8794]]}, "definitions": "The barrier for holes is the channel's valence edge less the insulator's, and that for electrons is the insulator's conduction edge less the channel's. By our own rule, the glass's valence edge passes over one filled level for every 20 anions, which in oxides usually puts it 0.2 to 0.7 eV under the highest, and with nitrogen can put it further. Its conduction edge passes over up to as many empty levels that are spread over fewer than ten atoms.", "run_times": ["r²SCAN and HSE06 on the channel in our DFT code, 2 runs (3 to 12 atoms): 24 to 45 s each on 16 vCPUs (AMD EPYC, Intel Xeon).", "melt, quench and vibrations of the glass with PET-MAD, 6 runs (101 atoms): 1,471 to 3,587 s each on 4 vCPUs (AMD EPYC).", "r²SCAN relaxation of the glass in our DFT code, 6 runs (101 atoms): 143 to 1,300 s each on 16 vCPUs (AMD EPYC, Intel Xeon).", "levels of the glass in our DFT code, once with HSE06 and twice with dielectric-dependent PBE0, 6 runs (101 atoms): 214 to 503 s each on 16 vCPUs (AMD EPYC, Intel Xeon).", "melt and quench of the film with PET-MAD, 16 runs (130 atoms): 1,926 to 2,687 s each on 4 vCPUs (AMD EPYC).", "relaxation of the sheet on the film with PET-MAD and D3, 16 runs (166 atoms): 415 to 777 s each on 4 vCPUs (AMD EPYC).", "r²SCAN+rVV10 relaxation of the stack in our DFT code, 16 runs (166 atoms): 71 to 178 s each on 16 vCPUs (AMD EPYC, Intel Xeon)."]}